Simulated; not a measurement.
{"formula": "C5H5CdIN6O", "space_group": "P2_1/c", "property": "Bader charges", "method": {"name": "r²SCAN+rVV10, with Bader's analysis of the density", "program": "our DFT code", "known_error": "In our tests on over 100 crystals, our DFT code's and VASP's mean charges of an element differed by 0.01 e in the median, and by about 0.3 e at most, in perchlorates, where our DFT code's match a calculation with all the electrons."}, "notes": ["Sites are numbered by element in the order of the structure's list, and are given only where an element's atoms differ by 0.05 e or more.", "A Bader charge is not an oxidation state: in a salt it's usually smaller, and in an alloy it also counts how the atoms share the space.", "Our own script averages the atoms' charges, and gives any maximum of the density on a bond between two like atoms of a non-metal or metalloid to those atoms.", "The values leave out spin–orbit coupling.", "The remaining notes are on the crystal's structure and ground state.", "The gap in r²SCAN+rVV10 is typically 20 to 30% too narrow, by our tests.", "With spin–orbit coupling a gap in r²SCAN+rVV10 is usually too narrow, so it needn't be nearer the real one than the gap without."], "caution": "The crystal's structure or ground state is in some doubt; see the notes after the results.", "structure": {"cell": {"a": 7.173, "b": 10.095, "c": 15.936, "beta": 112.76}, "sites": [["Cd", "4e", 0.2431, 0.0555, 0.1474], ["C", "4e", 0.0912, 0.745, 0.3234], ["C", "4e", 0.09, 0.1705, 0.8483], ["C", "4e", 0.1794, 0.659, 0.7878], ["C", "4e", 0.1835, 0.239, 0.3114], ["C", "4e", 0.1954, 0.689, 0.4133], ["O", "4e", 0.283, 0.2509, 0.0774], ["N", "4e", 0.0888, 0.618, 0.7023], ["N", "4e", 0.0931, 0.1973, 0.2262], ["N", "4e", 0.1098, 0.6046, 0.4518], ["N", "4e", 0.2578, 0.573, 0.5307], ["N", "4e", 0.3901, 0.709, 0.4664], ["N", "4e", 0.4253, 0.6349, 0.5395], ["H", "4e", 0.1613, 0.1394, 0.9185], ["H", "4e", 0.2982, 0.1696, 0.6141], ["H", "4e", 0.325, 0.6156, 0.8282], ["H", "4e", 0.3337, 0.2014, 0.3506], ["H", "4e", 0.4042, 0.2472, 0.0619], ["I", "4e", 0.3667, 0.5428, 0.2132]], "relaxed_in": "r²SCAN+rVV10", "starting_structure": "a measured one from the Crystallography Open Database"}, "values": {"mean_charges_e": {"Cd": 1.23, "C": 0.68, "O": -1.24, "N": -0.73, "H": 0.32, "I": -0.58}, "charges_of_unlike_sites_e": {"C1": 0.59, "C2": 0.58, "C3": 0.59, "C4": 0.59, "C5": 1.06, "N1": -1.31, "N2": -1.31, "N3": -0.75, "N4": -0.21, "N5": -0.73, "N6": -0.09, "H1": 0.13, "H2": 0.59, "H3": 0.11, "H4": 0.13, "H5": 0.63}, "mean_basin_volumes_Å3": {"Cd": 16.3, "C": 9.1, "O": 18.8, "N": 13.5, "H": 4.3, "I": 54.3}}, "ground_state": {"method": "r²SCAN+rVV10", "program": "our DFT code", "energy_above_hull_meV_per_atom": 234, "magnetic_order": "none"}, "notes_on_the_results": {"notes": ["The basins leave out 11% of the cell, where the density is under 0.001 electrons per bohr³.", "The remaining notes are on the crystal's structure and ground state.", "The ground state's band edges weren't searched for again with spin–orbit coupling, so its gap with that may be too wide."]}, "run_times": {"this_property": ["Our DFT code, r²SCAN+rVV10 single point with Bader charges (76 atoms, 40 k-points): 68 s on 16 vCPUs (AMD EPYC)."]}}